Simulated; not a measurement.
{"formula": "CeRh6Si4", "space_group": "P-6m2", "property": "magnetocrystalline anisotropy and orbital moments", "method": {"name": "r²SCAN with spin–orbit coupling, by second variation with a local stand-in for r²SCAN's exchange–correlation kernel in the spins' response", "program": "dft", "known_error": "Our tests hardly cover such a crystal, and so don't give its error."}, "notes": ["None of the figures below is given as a value, since its Ce has a 4f moment, which semilocal functionals spread into a band, so that in our tests on CeRh₃B₂ and CePd₂Al₃, of three such metals, PBE's easy direction was wrong.", "The finest k-mesh has 1,080 points, with 176 empty bands and a smearing of 0.1 eV.", "The remaining notes are on the crystal's structure and ground state.", "r²SCAN leaves the 4f electron of trivalent Ce at the Fermi level, which can make an insulator a metal. A partly filled 4f shell has several states in r²SCAN, and a calculation can end in one that is up to 0.1 eV per atom above the lowest."], "caution": "The crystal's structure or ground state is in some doubt; see the notes after the results.", "values": {"anisotropy_constant_MJ_per_m3": null}, "structure": {"cell": {"a": 6.978, "c": 3.788}, "sites": [["Ce", "1a", 0, 0, 0], ["Rh", "3j", 0.5323, 0.4677, 0], ["Rh", "3k", 0.1986, 0.8014, 0.5], ["Si", "1c", "1/3", "2/3", 0], ["Si", "3k", 0.7978, 0.2022, 0.5]], "relaxed_in": "r²SCAN", "starting_structure": "a calculated one from the Open Quantum Materials Database"}, "ground_state": {"method": "r²SCAN", "program": "dft", "energy_above_hull_meV_per_atom": 0, "magnetic_order": "antiferromagnetic", "kind_of_order_is_decided_in_this_method": false}, "notes_on_the_results": {"notes": ["Spin–orbit coupling is added to the collinear state by second variation. In r²SCAN the spin moments within atomic spheres are Ce ±0.33 μB.", "The easy axis comes out as c. Spins at right angles to it, along a, cost 1.87 meV per magnetic atom more, so K = 1.87 MJ/m³, to within about 0.41 from the k-points and their smearing.", "Orbital moments within atomic spheres, in second variation, with the spins along c and then along a, and positive where parallel to the atom's spin: Ce −0.176 and −0.235 μB.", "In the calculated order, spins are opposed in all of the Ce–Ce pairs at 3.79 Å. The real crystal's pattern can be another.", "The remaining notes are on the crystal's structure and ground state.", "The magnetic order is undecided, since the lowest states are too close to rank with confidence. Only some starts reach its moments, and DFT often gives such a metal moments that the real one lacks, so this one's may not be real."]}, "run_times": {"this_property": ["r²SCAN single point with force-theorem magnetic anisotropy, 2 runs (22 atoms, 135 k-points, spin-polarised): 1.7 min and 4.7 min (1,080-point k-mesh for the non-self-consistent bands) on 16 vCPUs (AMD EPYC).", "pymatgen, Ewald sums of magnetic dipoles: 1 s on 4 vCPUs (AMD EPYC).", "Together these used 1.7 vCPU-hours."]}}